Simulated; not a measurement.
{"formula": "NiF2", "space_group": "P4_2/mnm", "property": "relaxed structure and ground state", "method": {"name": "vdW-DF3-opt2", "program": "VASP 6.6.1", "in_general": "The crystal is relaxed with density functional theory in VASP, a plane-wave PAW code, using vdW-DF3-opt2, a nonlocal van der Waals functional, with spin. DFT starts from a learned potential's guess (PET-MAD or PET-OMat) where that lies near the starting structure, and from the starting structure too where the guess goes far. A few collinear magnetic orders are tried wherever a moment survives, and the relaxation keeps the starting symmetry unless such an order lowers it. All this is at 0 K, for perfectly ordered crystals, without zero-point energy, spin–orbit coupling or a Hubbard U. VASP gives the energies, forces and stresses, and our own optimiser moves the atoms and the cell, with the stress corrected for the finite cutoff.", "caveats": ["This functional's exchange is a GGA's, which makes a magnetic insulator's gap far too narrow, or closes it. In our test rev-vdW-DF2 gave NiCl₂ 1.0 eV, where HSE06 gave 4.2."]}, "notes": ["This functional's exchange is a GGA's, which makes a magnetic insulator's gap far too narrow, or closes it. In our test rev-vdW-DF2 gave NiCl₂ 1.0 eV, where HSE06 gave 4.2."], "values": {"volume_Å3_per_atom": 11.11, "density_g_per_cm3": 4.82, "formation_energy_eV_per_atom": -1.791, "band_gap_eV": 1.21, "least_direct_gap_eV": 1.25, "magnetic_order": "antiferromagnetic", "net_spin_moment_μB_per_formula_unit": 0.0, "largest_atomic_spin_moment_μB": 1.58}, "structure": {"cell": {"a": 4.655, "c": 3.078}, "sites": [["Ni", "2a", 0, 0, 0], ["F", "4f", 0.303, 0.303, 0]], "relaxed_in": "vdW-DF3-opt2", "starting_structure": "a measured one from the Crystallography Open Database", "before_relaxation": {"space_group": "P4_2/mnm", "cell": {"a": 4.65, "c": 3.084}, "sites": [["Ni", "2a", 0, 0, 0], ["F", "4f", 0.3036, 0.3036, 0]]}}, "measured": ["Measured at an unlisted temperature: a = 4.650 Å and c = 3.084 Å (Costa et al., Acta Crystallographica B, 1993; COD 2100985). The relaxed volume is the same. In the measured cell, the relaxed fractional coordinates put every atom within 0.01 Å of its measured place."], "notes_on_the_results": {"notes": ["Relaxed NiF₂: space group P4_2/mnm, 6 atoms in the primitive cell, 11.11 Å³ per atom, 4.82 g/cm³", "Neighbours: Ni has 6 F (2 at 1.99 and 4 at 2.01 Å) [NiF₆ octahedron, angles 80 to 100°]. F has 3 Ni (1 at 1.99 and 2 at 2.01 Å). The shortest Ni–Ni distance is 3.08 Å.", "Formation energy: −1.791 eV per atom, from ferromagnetic fcc Ni (space group Fm-3m) and F₂ molecules.", "Magnetism: antiferromagnetic, with no net moment. Spins are parallel out to 3.08 Å, and opposed in all of the Ni–Ni pairs at 3.63 Å and in none at 4.65 Å. The spins form alternating (100) layers, 2.3 Å apart. The moments within atomic spheres, whose radii are about 0.4 of each atom's shortest bond and so grow with it, are Ni ±1.58, F ±0.05 μB.", "This is the lowest state found from ten collinear starts. On the structure relaxed from parallel spins, rougher runs with fewer k-points give the states these energies in meV per Ni, by the share of Ni–Ni pairs that are opposed: this order (none at 3.10 Å, all at 3.63 Å and none at 4.65 Å), −65; half at 3.10 Å, 3/4 at 3.63 Å and none at 4.65 Å, −54; all at 3.10 Å, half at 3.63 Å and half at 4.65 Å, −44; all at 3.10 Å, half at 3.63 Å and none at 4.65 Å, −42; parallel, 0. With each relaxed and with the full k-points, this state lies 67 meV per Ni below parallel spins. The list leaves out further states, from −41 up.", "Band gap (vdW-DF3-opt2): 1.21 eV, indirect, from Γ to M. The least direct gap is 1.25 eV, at M."]}, "run_times": {"this_calculation": ["VASP, vdW-DF3-opt2 single point, 13 runs: from 20 s (6 atoms, 175 k-points, light settings) to 1.9 min (12 atoms, 64 k-points, spin-polarised, light settings) on 16 vCPUs, summing to 12 min.", "VASP, vdW-DF3-opt2 single point, 2 runs (24 atoms, 32 k-points, spin-polarised, light settings): 1.7 to 2.2 min each on 32 vCPUs.", "The learned potential PET-OMat, finite-difference Hessian to precondition DFT's relaxation, 2 runs (6 atoms): 6 to 10 s each on 4 vCPUs (AMD EPYC).", "VASP, vdW-DF3-opt2 relaxation, 2 runs (6 atoms, spin-polarised, 3 steps): 81 s (72 k-points) and 1.7 min (128 k-points) on 16 vCPUs (AMD EPYC).", "VASP, vdW-DF3-opt2 single point with band energies (6 atoms, 300 k-points, bands at 197 k-points, spin-polarised): 99 s on 16 vCPUs (AMD EPYC).", "Together these used 6.6 vCPU-hours."]}}